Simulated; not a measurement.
{"formula": "Ni6OF11", "space_group": "Amm2", "property": "magnetic ground state among collinear orders", "method": {"name": "r²SCAN+U (U = 2.4 eV on Ni)", "program": "dft", "known_error": "On oxides and halides with a U in our tests, it told rightly whether a magnet has a net moment or is an antiferromagnet in 158 of 184, missed measured ordered moments by 0.3 μB on average, and gave an order to 10 of 11 that really have none. Its competing phases and elements may have used any of our builds. Put on one zero, their energies agreed within 0.13 meV per atom in nine of ten, but about one magnetic run in fifty ended in another state."}, "notes": ["The moments are spins alone, and a site's is that within a sphere whose radius is about 0.4 of its atom's shortest bond.", "A label such as Ni1 counts that element's sites, in the structure's order.", "In our tests on five chlorides and bromides, the gap in r²SCAN with a U was up to 1.5 eV too narrow. We have tested no fluoride, whose gap may be several eV too narrow."], "caution": "Some of these results are doubtful; see the notes after them.", "structure": {"cell": {"a": 3.066, "b": 19.858, "c": 6.556}, "sites": [["Ni", "2a", 0, 0, 0], ["Ni", "2b", 0.5, 0, 0.4822], ["Ni", "4d", 0, 0.1671, 0.4958], ["Ni", "4e", 0.5, 0.1667, 0.9949], ["O", "2a", 0, 0, 0.295], ["F", "2a", 0, 0, 0.6912], ["F", "4d", 0, 0.1659, 0.1926], ["F", "4d", 0, 0.1677, 0.7982], ["F", "4e", 0.5, 0.0661, 0.9903], ["F", "4e", 0.5, 0.1015, 0.4955], ["F", "4e", 0.5, 0.2327, 0.4957]], "relaxed_in": "r²SCAN+U (U = 2.4 eV on Ni)", "starting_structure": "a calculated one from the Materials Project"}, "values": {"magnetic_order": "ferrimagnetic", "kind_of_order_is_decided_in_this_method": true, "net_moment_μB_per_formula_unit": 5.0, "magnetisation_T": 0.29, "site_moments_μB": {"Ni1": 1.8, "Ni2": 1.81, "Ni3": -1.74, "Ni4": 1.75, "O": 0.82, "F1": 0.09, "F2": 0.03, "F3": 0.03, "F4": 0.09}, "list_of_orders": [{"order": "the ground state's order (spins opposed in none of the Ni1–Ni1 pairs at 3.07 Å, all of the Ni3–Ni4 pairs at 3.62 Å, all at 3.64 Å, none of the Ni1–Ni4 pairs at 3.65 Å and all of the Ni2–Ni3 pairs at 3.65 Å)", "energy_meV_per_magnetic_atom": -15.2}, {"order": "spins opposed in none of the Ni1–Ni1 pairs at 3.07 Å, all of the Ni3–Ni4 pairs at 3.62 Å, all at 3.64 Å, all of the Ni1–Ni4 pairs at 3.65 Å and none of the Ni2–Ni3 pairs at 3.65 Å", "energy_meV_per_magnetic_atom": -14.5}, {"order": "spins opposed in none of the Ni1–Ni1 pairs at 3.07 Å, none of the Ni3–Ni4 pairs at 3.62 Å, all at 3.64 Å, all of the Ni1–Ni4 pairs at 3.65 Å and all of the Ni2–Ni3 pairs at 3.65 Å", "energy_meV_per_magnetic_atom": -12.7}, {"order": "parallel spins", "energy_meV_per_magnetic_atom": 0}, {"order": "spins opposed in all of the Ni1–Ni1 pairs at 3.07 Å, half of the Ni3–Ni4 pairs at 3.62 Å, half at 3.64 Å, half of the Ni1–Ni4 pairs at 3.65 Å and half of the Ni2–Ni3 pairs at 3.65 Å", "energy_meV_per_magnetic_atom": 3.2}]}, "ground_state": {"method": "r²SCAN+U", "program": "dft", "energy_above_hull_meV_per_atom": 37}, "notes_on_the_results": {"notes": ["By their coarse meshes of k-points, the list's energies can be several meV off.", "Spins are parallel out to 3.51 Å, and opposed in all of the Ni3–Ni4 pairs at 3.62 Å and in all at 3.64 Å.", "This is the lowest state found from 37 collinear starts. The list's distances and energies, per Ni, are from rougher runs with fewer k-points, on the structure relaxed from parallel spins. With the two compared states relaxed and with the full k-points, this state lies 15.4 meV per Ni below parallel spins. The list leaves out further states, from −12.4 up."]}}